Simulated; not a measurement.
{"material": "amorphous Ge₄₇Se₄₀Te₁₃", "family": "selector and phase-change alloys", "design": {"base": "Ge", "second": "Te", "second_percent": 13, "third": "Se", "third_percent": 40, "fourth": null, "fourth_percent": 0}, "nominal_atomic_percent": {"Ge": 47.0, "Se": 40.0, "Te": 13.0}, "method": "One cell of this glass, which learned potentials quenched from the melt and DFT then relaxed. One cell's values scatter about the glass's. The melts were cooled under a load, which was chosen to bring six trial glasses near their measured densities. So fast a quench leaves more disorder than a real glass has, and the composition may really crystallise or unmix. VASP then calculated the cells in r²SCAN+rVV10 at one k-point, without spin. A cell counts as relaxed if no force is over 0.15 eV/Å. A learned potential proposes how the ions follow a strain or a field, and directions in which it slides are pinned. That can leave one cell's modulus a fifth too high. The moduli are Voigt's averages, an upper bound. Neighbours are counted within 0.4 Å of the sum of their covalent radii but not across four-membered rings, and their means are over the atoms. The mean bond length averages each kind of bond's median. The formation energy is from the elements' crystals and molecules, whose runs had their own cutoff and k-meshes, with no correction. The electrons' responses are plain r²SCAN's. The spectrum is of independent electrons on a finer mesh, with the empty bands raised by HSE06's shift. Tauc's line is fitted where α is 100,000 to 400,000 per cm. The index is at 1550 nm, from that spectrum alone. The index leaves out the defects' absorption, below the Tauc gap or under 0.25 eV in r²SCAN. A nearly gapless cell's index can be a fifth from the others'.", "check_against_measurements": {"summary": "Against measurements on chalcogenide films and glasses, this method's mean error, and its root-mean-square error in a change, were: density 3% low and 4% (32 cases, and 1 with no value); Young's modulus 14% low and 20% (32 cases); index 7% high and 11% (18 cases); dielectric constant κ 4% high and 24% (8 cases, and 2 with no value); Tauc gap 22% low and 29% (27 cases). Over amorphous materials of all sorts, they were 1% high and 2% for 50 bond lengths, and 1% high and 13% for 53 coordination numbers. Between like materials the Tauc gap did no better than predicting no change. There were too few cases to judge dielectric constant κ. No formation energy or thermal conductivity was compared.", "properties": {"density": {"bar": "met", "least_change_taken_as_resolved": "10%"}, "Young's modulus": {"bar": "missed, with an error in a change of 20%, against a bar of 13% and 44% for predicting no change", "least_change_taken_as_resolved": "22%"}, "refractive index": {"bar": "missed, with an error in a change of 11%, against a bar of 3.5% and 22% for predicting no change", "least_change_taken_as_resolved": "13%"}, "mean bond length": {"bar": "missed, with an error in a change of 2.7% among films, against a bar of 2% and 22% for predicting no change", "least_change_taken_as_resolved": "4%"}, "mean coordination number": {"bar": "missed, with an error in a change of 13% (15% among films), against a bar of 10% and 69% for predicting no change", "least_change_taken_as_resolved": "17%"}}, "failed": {"Tauc gap, between like materials": "an error in a change of 29%, against a bar of 9% and 24% for predicting no change"}}, "atoms_in_the_cell": {"Ge": 47, "Se": 40, "Te": 13}, "density_g_per_cm3": 4.975, "youngs_modulus_gpa": 28.744, "mean_coordination": 2.9, "mean_bond_length_angstrom": 2.541, "formation_energy_ev_per_atom": -0.083, "bulk_modulus_gpa": 21.019, "shear_modulus_gpa": 11.298, "failures": [], "structure_from_the_learned_potential": {"cubic_cell_side_angstrom": 13.93, "positions_angstrom": {"Ge": [[12.88, 1.822, 8.527], [5.396, 8.757, 4.15], [5.149, 0.066, 6.621], [11.278, 4.924, 3.454], [10.646, 9.025, 10.441], [10.672, 11.35, 11.146], [8.475, 7.289, 5.478], [2.613, 5.967, 13.802], [10.694, 3.99, 6.688], [13.405, 2.201, 1.154], [5.956, 0.191, 2.985], [13.184, 11.806, 10.832], [4.632, 12.999, 9.046], [6.272, 9.9, 12.45], [1.234, 13.547, 7.905], [4.31, 5.967, 9.858], [1.763, 6.394, 3.981], [10.79, 8.275, 6.892], [8.364, 11.413, 8.219], [5.279, 5.1, 6.32], [11.894, 13.387, 4.544], [13.311, 5.825, 6.554], [2.535, 8.19, 7.648], [7.076, 4.194, 12.193], [3.627, 8.326, 13.867], [8.132, 11.307, 5.051], [11.324, 8.128, 12.634], [1.533, 4.393, 9.513], [9.564, 13.291, 1.706], [12.264, 10.1, 13.866], [13.927, 12.743, 2.044], [5.169, 10.57, 1.996], [0.086, 6.288, 0.27], [1.692, 5.812, 7.383], [10.532, 6.992, 2.044], [5.356, 2.415, 10.921], [8.722, 2.795, 9.332], [1.149, 1.767, 13.229], [3.021, 11.532, 13.255], [12.233, 1.683, 10.971], [1.431, 13.645, 11.645], [3.23, 3.282, 2.53], [7.743, 13.158, 11.362], [7.592, 3.103, 1.715], [2.544, 13.052, 4.483], [10.028, 2.969, 2.425], [8.383, 6.107, 10.717]], "Se": [[6.782, 4.972, 0.506], [2.2, 6.528, 10.72], [2.611, 10.038, 1.341], [13.688, 1.077, 3.236], [12.766, 6.277, 12.187], [9.706, 12.993, 9.632], [0.272, 10.209, 12.385], [6.223, 6.438, 4.412], [10.03, 1.882, 7.536], [12.825, 13.382, 7.762], [0.613, 11.714, 4.239], [12.712, 13.761, 12.463], [4.025, 3.713, 9.13], [5.91, 8.458, 0.745], [2.116, 0.881, 6.081], [2.844, 4.701, 5.55], [7.854, 11.573, 2.74], [3.475, 5.905, 2.248], [9.134, 8.385, 3.348], [13.734, 3.32, 11.967], [9.059, 11.533, 12.888], [5.876, 6.391, 11.575], [12.507, 7.573, 5.197], [4.21, 0.277, 11.171], [4.381, 11.954, 5.445], [9.454, 7.296, 13.809], [11.088, 1.844, 0.548], [7.622, 13.192, 6.521], [3.75, 9.561, 11.767], [6.274, 11.459, 9.916], [1.321, 1.322, 9.577], [5.545, 11.942, 13.711], [6.824, 1.399, 9.226], [13.622, 4.49, 1.918], [7.905, 4.908, 8.623], [9.17, 4.723, 5.035], [12.765, 3.662, 5.51], [11.604, 11.876, 2.583], [4.876, 7.211, 7.894], [6.805, 9.583, 6.051]], "Te": [[12.641, 9.053, 8.789], [11.503, 5.657, 8.487], [8.404, 8.455, 9.341], [13.034, 8.23, 1.807], [3.301, 0.011, 2.154], [10.491, 11.025, 6.101], [6.962, 0.915, 0.502], [2.44, 11.491, 8.872], [9.47, 0.975, 4.016], [2.808, 8.725, 5.008], [3.381, 3.154, 13.701], [9.856, 2.646, 11.675], [5.784, 2.948, 3.644]]}}, "structure_relaxed_by_dft": {"cubic_cell_side_angstrom": 14.006, "positions_angstrom": {"Ge": [[12.992, 1.786, 8.468], [5.447, 8.873, 4.173], [5.186, 0.11, 6.598], [11.119, 4.826, 3.394], [10.629, 9.071, 10.657], [10.789, 11.434, 11.211], [8.396, 7.317, 5.732], [2.6, 6.065, 0.134], [10.723, 4.072, 6.726], [13.467, 2.206, 1.138], [6.039, 0.187, 3.133], [13.294, 11.846, 10.734], [4.676, 13.173, 9.128], [6.317, 10.024, 12.471], [1.266, 13.546, 7.956], [4.321, 5.968, 9.889], [1.788, 6.413, 4.124], [10.868, 8.526, 6.936], [8.33, 11.465, 8.284], [5.343, 5.138, 6.405], [11.987, 13.429, 4.654], [13.407, 6.089, 6.468], [2.494, 8.178, 7.692], [7.11, 4.167, 12.213], [3.8, 8.275, 13.868], [8.128, 11.383, 5.094], [11.39, 8.178, 12.878], [1.502, 4.342, 9.568], [9.616, 13.329, 1.693], [12.464, 10.172, 0.058], [13.939, 12.851, 2.012], [5.184, 10.759, 1.853], [0.082, 6.271, 0.222], [1.662, 5.789, 7.41], [10.854, 7.168, 2.377], [5.408, 2.414, 10.908], [8.781, 2.762, 9.325], [1.09, 1.843, 13.228], [2.474, 11.226, 13.143], [12.259, 1.735, 10.896], [1.387, 13.733, 11.676], [3.224, 3.306, 2.516], [7.824, 13.274, 11.475], [7.563, 3.093, 1.687], [2.557, 13.157, 4.495], [10.002, 2.856, 2.348], [8.482, 6.098, 10.678]], "Se": [[6.786, 4.962, 0.462], [2.226, 6.481, 10.81], [2.53, 9.773, 1.26], [13.75, 1.112, 3.224], [12.993, 6.534, 12.156], [9.766, 13.053, 9.703], [0.259, 10.082, 12.348], [6.204, 6.511, 4.467], [10.138, 1.878, 7.524], [12.913, 13.331, 7.894], [0.648, 11.785, 4.175], [12.782, 13.882, 12.352], [4.055, 3.708, 9.13], [5.992, 8.516, 0.77], [2.066, 0.875, 6.129], [2.921, 4.705, 5.613], [7.802, 11.611, 2.761], [3.55, 5.968, 2.37], [9.241, 8.378, 3.586], [13.699, 3.377, 11.996], [9.212, 11.645, 12.998], [5.956, 6.356, 11.578], [12.778, 8.059, 5.365], [4.198, 0.332, 11.289], [4.4, 12.044, 5.466], [9.82, 6.951, 0.217], [11.144, 1.79, 0.52], [7.611, 13.291, 6.568], [3.778, 9.434, 11.77], [6.312, 11.595, 10.037], [1.325, 1.284, 9.615], [5.554, 12.011, 13.705], [6.909, 1.307, 9.269], [13.625, 4.527, 1.89], [7.917, 4.854, 8.62], [9.186, 4.778, 5.05], [12.683, 3.988, 5.202], [11.66, 11.942, 2.681], [4.876, 7.248, 7.931], [6.854, 9.645, 6.154]], "Te": [[12.66, 9.001, 8.984], [11.618, 5.791, 8.454], [8.443, 8.463, 9.451], [13.354, 8.249, 1.854], [3.412, 0.033, 2.18], [10.533, 11.241, 6.151], [6.975, 0.825, 0.585], [2.575, 11.528, 8.886], [9.513, 0.942, 4.04], [2.824, 8.744, 5.053], [3.277, 3.481, 13.703], [9.909, 2.72, 11.66], [5.805, 2.998, 3.643]]}}, "run_times": ["melt and quench on a learned NEP in LAMMPS, and an anneal on PET-MAD-S 1.6, 6 runs (100 atoms): 1,014 to 1,205 s each on 4 vCPUs (AMD EPYC).", "r²SCAN+rVV10 relaxation in VASP, 6 runs (100 atoms): 437 to 1,253 s each on 16 vCPUs (AMD EPYC, Intel Xeon).", "r²SCAN response to a field in VASP, 4 runs (100 atoms): 1,937 to 5,992 s each on 16 vCPUs (AMD EPYC, Intel Xeon).", "r²SCAN+rVV10 force constants in VASP, 4 runs (100 atoms): 386 to 781 s each on 16 vCPUs (AMD EPYC, Intel Xeon).", "r²SCAN+rVV10 elastic constants in VASP, 6 runs (100 atoms): 625 to 1,091 s each on 16 vCPUs (AMD EPYC, Intel Xeon).", "HSE06 levels in VASP, 4 runs (100 atoms): 124 to 209 s each on 16 vCPUs (AMD EPYC, Intel Xeon).", "r²SCAN optical spectrum in VASP, 4 runs (100 atoms): 389 to 542 s each on 16 vCPUs (AMD EPYC, Intel Xeon)."]}